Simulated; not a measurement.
{"defect": "a vacancy of O", "place": "1.7 Å into the amorphous SiO₂ from interface 3, the second interface of SiO₂ with ZrO₂", "stack": "ZrO₂/SiO₂ on Si(001)", "series": ["the O vacancy in a stack of ZrO₂/SiO₂ on Si(001), by its depth at interface 3, the second interface of SiO₂ with ZrO₂"], "model": "The clean cell has 289 atoms and is 10.9 × 10.9 Å in the plane. It repeats 16 Å of Si, 6 Å of amorphous SiO₂, 10 Å of amorphous ZrO₂ and 6 Å of amorphous SiO₂, with no vacuum. The cell is a periodic stack of 16 Å of Si(001), at its own r²SCAN lattice in the plane, and 10 Å of amorphous ZrO₂, of about 5.5 g/cm³, with 6 Å of amorphous SiO₂ between them on each side. The channel's two faces have 24 Si–O and 4 Si–H bonds, and 2 Si–Si between their own atoms. The film has just enough oxygen to close every shell. The learned potentials NEP89 and PET-MAD melted the film and cooled it over about 160 ps, with restraints that kept the faces' chosen bonds, the layers and a small dipole, and kept it from crystallising. It was chosen from several such quenches for a clean gap and a weak field in the channel, in r²SCAN, as HfO₂/SiO₂ on Si(001), whose elements were then changed. r²SCAN made and undid 12 defects in it, to let it settle, and relaxed its atoms and its period. A real interface has many local structures, and this is only one model.", "method": "Plane-wave PAW DFT in our DFT code, with waves that fade out about a cutoff of 510 eV and end at 561, the one k-point (¼, ¼, ¼) and 0.01 eV of Gaussian smearing. The meta-GGA r²SCAN and the screened hybrid HSE06 each relaxed all the atoms, at a fixed lattice. The learned potential PET-MAD, which knows no charge, relaxed 48 starts near this site and proposed 15 forms. Rough neutral single points, and then the relaxed states' orbitals, suggested which charges could be stable with the Fermi level between about -1.6 and 2.7 eV on HSE06's scale below. No charge past ±4 was tried, nor past ±2 in a cell that differs from the clean one only by an O atom or an added H. r²SCAN relaxed the likeliest forms, and some that were built by rule, with the charge +2, +1 or 0. In each charge that it held, it also relaxed any new form among the lowest two that another learned potential found from those forms and 32 or more distortions. That search had two rounds, whose starts and forms are counted together, repeats included. The second had more and other distortions, and handed up to twice as many forms to r²SCAN. In the end each charge's Gaussian was moved across the layers from the defect's centre, by its fitted dipole over that charge and by 4 Å at most. The dipole was fitted again there, and that correction is the one used unless it gave a lower energy. The forms were then ranked again. HSE06 relaxed the lowest of them and further starts, with the charge +2, +1 or 0. Each charge's lowest state was then solved again, in every functional, with a free spin and a search for lower electronic states. A charge counts only if it stays at the defect. Its periodic images are removed by this study's own solution of Komsa and Pasquarello's model, with a Gaussian charge and a fitted dipole between layers of calculated permittivity, lined up at the far atoms. As a check, HSE06 relaxed each state again in a cell of twice the area, without that search. A layer's band edges are calculated apart, in the same functional on a k-mesh, and lined up by the potential at its inner atoms. They are the bulk material's, and lack a thin layer's confinement, though a monolayer's are those of the lone sheet. A crystal's have r²SCAN's shift from spin–orbit coupling, which nothing else has, and a glass's lie in the tails of its bands. No energy has vibrations or temperature.", "known_errors": "Against 10 measured levels of dangling bonds at Si and SiC under SiO₂, HSE06 was 0.58 eV off on average (28% of the gap). That failed our check, as it did no better between like cases than predicting no change. On Si its +1/0 levels were on average 0.31 eV too low (28%), and its 0/−1 levels 0.13 eV too high (12%). On SiC those of a C adatom over a second-layer C, which may not be the measured centre, were 2.01 eV too high (62%). Against 46 measured levels of main-group defects in bulk crystals, placed in the middle of such stacks' channels, HSE06 gave a value for 43, and was 0.13 eV off on average (7% of the gap). That missed our marks, but beat predicting no change between like cases. Against 24 measured levels of transition metals placed likewise, HSE06 was 0.18 eV off on average (13% of the gap). That passed our check. Against 9 measured levels in insulators, which are less surely assigned, HSE06 gave a value for 7, and was 0.54 eV off on average (8% of the insulator's calculated gap), mostly too low. That missed our marks, but beat predicting no change between like cases. Against 36 measured valence offsets at insulators, HSE06 was 0.73 eV off on average (36% of their size), mostly too low. That missed our marks, but beat predicting no change between like cases. HSE06's isotropic hyperfine couplings were a median of 22% from 9 measured ones. That missed our marks, but beat predicting no change between like cases. This stack's HSE06 barrier for holes from Si into amorphous SiO₂, as a mean over its interfaces, is 0.61 eV (14%) under the median of 4 laboratories' measurements. This stack's HSE06 barrier for electrons from the valence edge of Si into amorphous SiO₂, as a mean over its interfaces, is 0.63 eV (15%) under the median of 2 laboratories' measurements. A 4×4 k-mesh moved r²SCAN's formation energies of seven defects by up to 0.03 eV (about 1%) in a stack on Si that is 12 Å wide, and a Si vacancy's by 0.18 eV (about 5%) in one of 11 Å. The search for forms had one round unless the method says two, and it can miss a lower one, above all in a glass. After one round, a harder search put some charge over 0.1 eV lower in r²SCAN in 18 of 70 random defects, by 0.55 eV on average (19% of those formation energies) and up to 1.3. After two, a third round did so in 8 of 50 others, by 0.47 eV on average (23% of those formation energies) and up to 1.0. A state with fewer than two unpaired electrons had our DFT code's light search for lower electronic states, and its standard one lowered none of 180 such states. In 139 defects, VASP's r²SCAN levels on the same structures differed by 0.02 eV on average (0.8% of the first layer's HSE06 gap).", "notes": ["In charge +2 the atoms ended in different forms in HSE06 and r²SCAN, so part of their difference is one of structure.", "In HSE06's charge +2 the stack has rebonded well beyond the defect, and an atom over 5 Å away has moved by over 1 Å. Its energy and levels include that rearrangement.", "In HSE06's charge +2 the atoms that have moved or rebonded reach nearly or right across the cell, so that form may need its own periodic images. ", "The defect may have further levels in its own layer's wider gap, since a charge whose orbital lies in the bands of Si can't be kept on it here.", "At a level outside the gap of Si, one of the two charges would in time give its carrier to those bands. It stays at the defect here, since this thin cell's gap is wider or its own atoms hold it."], "conventions": "Edges, levels and orbitals count from each functional's own valence edge of Si, where that layer comes nearest to the defect. A formation energy has the Fermi level there, and exchanges atoms with O₂ molecules. Atoms keep their numbers in the clean stack. The near atoms' places count from the defect's centre, with z across the layers. Each is at its periodic image nearest that, so a bond may cross the cell's edge. An IAO charge is an atom's charge in our DFT code's intrinsic atomic orbitals. A distortion includes any shift of whole layers against each other, which so small a cell can exaggerate.", "the_site_in_the_clean_stack_in_HSE06": {"atoms": [{"atom": "O209", "bonds_angstrom": ["Si 1.632", "Si 1.644"], "bond_angles_degrees": [124.2], "iao_charge": -0.91}], "distances_between_its_neighbours_angstrom": [2.9]}, "band_edges_eV": {"HSE06": {"Si": {"valence": 0.0, "conduction": 1.13}, "amorphous ZrO₂": {"valence": -3.3, "conduction": 1.77}, "amorphous SiO₂": {"valence": -3.83, "conduction": 3.65}}, "HISS": {"Si": {"valence": 0.0, "conduction": 1.41}, "amorphous ZrO₂": {"valence": -3.71, "conduction": 2.15}, "amorphous SiO₂": {"valence": -4.34, "conduction": 4.2}}, "TASK": {"Si": {"valence": 0.0, "conduction": 1.0}, "amorphous ZrO₂": {"valence": -3.06, "conduction": 1.61}, "amorphous SiO₂": {"valence": -3.6, "conduction": 4.9}}, "r²SCAN": {"Si": {"valence": 0.0, "conduction": 0.76}, "amorphous ZrO₂": {"valence": -2.84, "conduction": 1.16}, "amorphous SiO₂": {"valence": -3.24, "conduction": 3.12}}, "G₀W₀ from HSE06, in the bulk crystal, on HSE06's scale, with no like correction to the defect's levels": {"known_error": "G₀W₀'s edges aren't shown to be better than the hybrids'. It has no vertex terms or vibrations, its gap of Si is 1.41 eV, or 26% over the 1.12 measured at room temperature, and a start from r²SCAN made seven crystals' gaps 6 to 15% narrower.", "Si": {"valence": -0.55, "conduction": 0.86}}}, "lowest held charges as the Fermi level rises through the gap of Si": {"HSE06": ["+2", "0"], "HISS": ["+2", "0"], "TASK": ["+2", "0"], "r²SCAN": ["0"]}, "charge_transition_levels": [{"charges": "+2/+1", "against Si": {"over the conduction edge": ["HSE06", "HISS", "TASK", "r²SCAN"]}, "in_HSE06": {"both_charges_can_be_the_lowest": false, "mass_weighted_distortion_angstrom_root_u": 22.3, "note": "The two charges differ in their bonds, so the distortion and any relaxation energy include that rebonding, which may have a barrier.", "from the edges of Si, eV": {"under_conduction": -0.14}, "from the edges of amorphous ZrO₂, eV": {"over_valence": 4.56, "under_conduction": 0.5}, "from the edges of amorphous SiO₂, eV": {"over_valence": 5.09, "under_conduction": 2.39}}}, {"charges": "+2/0", "eV": {"HSE06": 0.15, "HISS": 0.32, "TASK": 0.17, "r²SCAN": -0.22}, "against Si": {"in the gap": ["HSE06", "HISS", "TASK"], "under the valence edge": ["r²SCAN"]}, "in_HSE06": {"both_charges_can_be_the_lowest": true, "mass_weighted_distortion_angstrom_root_u": 25.7, "note": "The two charges differ in their bonds, so the distortion and any relaxation energy include that rebonding, which may have a barrier.", "from the edges of Si, eV": {"over_valence": 0.15, "under_conduction": 0.98}, "from the edges of amorphous ZrO₂, eV": {"over_valence": 3.45, "under_conduction": 1.62}, "from the edges of amorphous SiO₂, eV": {"over_valence": 3.98, "under_conduction": 3.5}}}, {"charges": "+1/0", "eV": {"HSE06": -0.96, "HISS": -0.77, "TASK": -1.19, "r²SCAN": -1.24}, "against Si": {"under the valence edge": ["HSE06", "HISS", "TASK", "r²SCAN"]}, "in_HSE06": {"both_charges_can_be_the_lowest": false, "mass_weighted_distortion_angstrom_root_u": 9.1, "note": "The two charges differ in their bonds, so the distortion and any relaxation energy include that rebonding, which may have a barrier.", "from the edges of Si, eV": {"over_valence": -0.96, "under_conduction": 2.09}, "from the edges of amorphous ZrO₂, eV": {"under_conduction": 2.73}, "from the edges of amorphous SiO₂, eV": {"over_valence": 2.87, "under_conduction": 4.61}, "eV in a cell of twice the area": -0.98}}], "charge_states": [{"charge": "+2", "formation_energy_eV": {"HSE06": 5.48, "HISS": 5.58, "r²SCAN": 6.37}, "in_HSE06": {"net_spin_moment_mu_B": 0, "atoms": [{"atom": "Si181", "bonds_angstrom": {"O235": 1.604, "O159": 1.616, "O267": 1.627, "O210": 1.704}, "bond_angles_degrees": [92.6, 101.7, 105.0, 107.9, 124.6, 126.9], "iao_charge": 1.74, "iao_charge_in_the_clean_stack": 1.77}, {"atom": "Si228", "bonds_angstrom": {"O194": 1.604, "O152": 1.613, "O112": 1.619, "O109": 1.742}, "bond_angles_degrees": [89.0, 100.9, 106.2, 116.6, 118.4, 122.3], "iao_charge": 1.82, "iao_charge_in_the_clean_stack": 1.82}, {"atom": "Zr123", "bonds_angstrom": {"O265": 2.026, "O142": 2.099, "O218": 2.102, "O261": 2.117, "O270": 2.169, "O247": 2.202}, "iao_charge": 1.63, "iao_charge_in_the_clean_stack": 1.64}, {"atom": "O193", "bonds_angstrom": {"Zr174": 1.941, "Zr204": 1.999}, "bond_angles_degrees": [142.9], "iao_charge": -0.76, "iao_charge_in_the_clean_stack": -0.81}, {"atom": "O133", "bonds_angstrom": {"Si224": 1.605, "Zr202": 2.186, "Zr126": 2.269}, "bond_angles_degrees": [96.0, 101.8, 162.2], "iao_charge": -0.91, "iao_charge_in_the_clean_stack": -0.9}, {"atom": "Zr206", "bonds_angstrom": {"O233": 1.928, "O147": 2.067, "O281": 2.07, "O153": 2.093, "O162": 2.369, "O207": 2.435}, "iao_charge": 1.68, "iao_charge_in_the_clean_stack": 1.67}, {"atom": "Zr141", "bonds_angstrom": {"O149": 2.019, "O179": 2.037, "O151": 2.102, "O246": 2.149, "O167": 2.153, "O244": 2.303}, "iao_charge": 1.64, "iao_charge_in_the_clean_stack": 1.63}, {"atom": "O233", "bonds_angstrom": {"Zr206": 1.928, "Zr202": 1.945}, "bond_angles_degrees": [164.6], "iao_charge": -0.71, "iao_charge_in_the_clean_stack": -0.79}], "distances_across_the_defect_angstrom": {"Si181–Si228": 3.96}, "new_bonds_angstrom": {"O109–Si228": 1.74, "Zr126–O207": 2.29, "O162–Zr206": 2.37, "Si181–O210": 1.7, "Zr204–O227": 2.75}, "broken_bonds_angstrom": {"Zr123–O193": 3.37, "O133–Zr206": 3.82, "Zr141–O233": 3.56, "O146–Zr148": 3.03, "O186–Zr278": 3.71, "O192–Zr266": 3.66, "Zr202–O235": 3.8}, "largest_move_of_a_host_atom_angstrom": {"within 5 Å": 1.51, "beyond": 1.37}, "included_correction_for_periodic_images_eV": -0.06, "near_atoms_angstrom": {"O235": [-0.73, 0.32, -0.9], "Si181": [0.09, -0.99, -1.33], "O152": [0.62, 1.87], "O267": [-0.61, -2.21, -0.52], "O210": [1.75, -1.3, -1.07], "Si228": [-0.61, -0.45, 2.53], "O194": [-2.0, -0.37, 1.72], "O280": [1.75, 1.57, -1.8], "Zr278": [-2.13, 1.72, -1.31], "O159": [0.29, -0.94, -2.94], "O223": [1.86, 2.58, 0.62], "Si198": [1.32, 2.83, -0.89], "O145": [-0.33, 3.09, -0.99], "O112": [0.04, 0.85, 3.25], "Si185": [2.18, -1.82, 1.87], "Si224": [-2.58, -0.67], "O157": [-2.83, 1.97, 0.51], "Zr250": [2.64, 0.05, -2.71], "O133": [-2.63, -1.92, -2.06], "O109": [-1.17, -0.99, 4.09], "Zr202": [-3.32, -0.48, -3.56], "O147": [4.0, -2.64, -1.34], "O153": [3.4, -1.66, -3.77], "Zr126": [-2.2, -3.74, -3.34], "O233": [-4.84, -1.69, -3.57], "O167": [-3.43, 0.36, -5.43], "Zr206": [4.8, -3.11, -3.18], "O247": [2.76, 2.86, -5.46], "Zr204": [-0.03, 5.18, -4.55], "O162": [4.03, -5.22, -2.44], "O207": [-4.26, -4.7, -3.03], "O246": [4.9, 0.46, -5.77], "O193": [0.3, -4.95, -6.37], "O281": [5.08, -3.98, -5.04], "Zr174": [-3.54, -7.31], "O142": [1.22, 3.03, -7.56], "Zr141": [-4.58, -0.63, -6.96], "O149": [-4.02, -2.58, -6.94], "O244": [4.42, -1.94, -6.93], "O151": [-2.82, -0.32, -8.07], "Zr123": [2.99, 4.11, -7.25], "O261": [4.67, 4.55, -6.04], "O218": [4.42, 2.59, -7.44], "O270": [3.02, -4.61, -7.28], "O179": [-5.41, -0.3, -8.79], "O265": [3.3, 4.04, -9.25]}}, "higher_forms_without_the_electronic_search": {"r²SCAN": [{"eV_higher": 0.18, "net_spin_moment_mu_B": 0, "new_bonds_angstrom": {"O109–Si228": 1.74, "O162–Zr206": 2.6, "Si181–O210": 1.7}, "broken_bonds_angstrom": {"Zr141–O233": 2.9, "O146–Zr148": 3.04, "O186–Zr278": 3.67, "O192–Zr266": 3.67, "Zr202–O235": 3.82}}, {"eV_higher": 0.69, "net_spin_moment_mu_B": 0, "new_bonds_angstrom": {"O109–Si228": 1.75, "Si181–O280": 1.7}, "broken_bonds_angstrom": {"O192–Zr266": 3.33}}]}}, {"charge": "+1", "formation_energy_eV": {"HSE06": 6.74, "HISS": 7.0, "r²SCAN": 7.17}, "in_HSE06": {"net_spin_moment_mu_B": 1, "atoms": [{"atom": "Si181", "bonds_angstrom": {"O235": 1.616, "O159": 1.639, "O267": 1.645}, "bond_angles_degrees": [101.5, 109.2, 110.3], "iao_charge": 1.33, "iao_charge_in_the_clean_stack": 1.77}, {"atom": "Si228", "bonds_angstrom": {"O194": 1.615, "O152": 1.618, "O112": 1.629, "O109": 1.766}, "bond_angles_degrees": [87.0, 100.6, 107.3, 117.8, 118.0, 122.2], "iao_charge": 1.81, "iao_charge_in_the_clean_stack": 1.82}], "distances_across_the_defect_angstrom": {"Si181–Si228": 3.78}, "new_bonds_angstrom": {"O109–Si228": 1.77}, "largest_move_of_a_host_atom_angstrom": {"within 5 Å": 0.86, "beyond": 0.18}, "hirshfeld_spins": {"Si181": 0.62}, "hyperfine_couplings_MHz": [{"atom": "Si181", "isotope": "Si-29", "isotropic": -1108.7, "principal_values": [-1230.1, -1048.2, -1047.8]}, {"atom": "O267", "isotope": "O-17", "isotropic": -62.0, "principal_values": [-78.2, -54.2, -53.7]}, {"atom": "O235", "isotope": "O-17", "isotropic": -50.1, "principal_values": [-71.0, -40.2, -39.1]}, {"atom": "O159", "isotope": "O-17", "isotropic": -51.9, "principal_values": [-70.0, -43.4, -42.4]}], "localised_orbitals": [{"spin": "up", "filling": 1.0, "share_on_the_near_atoms": 0.66, "largest_shares": {"Si181": 0.4, "O235": 0.06}}, {"eV": 1.75, "spin": "down", "filling": 0.0, "share_on_the_near_atoms": 0.42, "largest_shares": {"Si181": 0.23}}, {"eV": 1.78, "spin": "down", "filling": 0.0, "share_on_the_near_atoms": 0.36, "largest_shares": {"Si181": 0.21}}], "included_correction_for_periodic_images_eV": 0.0, "near_atoms_angstrom": {"Si181": [-0.57, -0.82, -1.44], "O152": [0.62, -1.54, 1.72], "Si228": [-0.6, -0.67], "O194": [-1.98, -0.61, 1.51], "O235": [-1.91, 0.02, -1.76], "O280": [1.57, 1.55, -1.71], "O145": [-0.71, 2.6, -0.81], "O267": [-1.18, -2.31, -1.13], "Si198": [0.93, 2.62, -0.73], "O159": [0.38, -0.9, -2.78], "O210": [2.27, -1.56, -1.22], "O112": [0.06, 0.65, 3.04], "O223": [1.75, 2.53, 0.68], "Si185": [2.25, -1.95, 1.74], "Zr250": [2.43, -0.09, -2.53], "O157": [-3.07, 1.9, 0.57], "Zr278": [-2.92, 1.82, -1.39], "O109": [-1.19, -1.1, 3.94]}}, "change of HSE06's formation energy in a cell of twice the area, eV": 0.01}, {"charge": "0", "formation_energy_eV": {"HSE06": 5.78, "HISS": 6.23, "r²SCAN": 5.93}, "in_HSE06": {"net_spin_moment_mu_B": 0, "atoms": [{"atom": "Si181", "bonds_angstrom": {"O235": 1.62, "O267": 1.655, "O159": 1.664, "Si228": 2.497}, "bond_angles_degrees": [90.2, 100.7, 105.3, 105.4, 110.0, 137.7], "iao_charge": 1.31, "iao_charge_in_the_clean_stack": 1.77}, {"atom": "Si228", "bonds_angstrom": {"O152": 1.653, "O194": 1.658, "O112": 1.662, "Si181": 2.497}, "bond_angles_degrees": [87.5, 96.9, 101.3, 103.4, 124.6, 147.7], "iao_charge": 1.39, "iao_charge_in_the_clean_stack": 1.82}], "distances_across_the_defect_angstrom": {"Si181–Si228": 2.5}, "new_bonds_angstrom": {"Si181–Si228": 2.5}, "largest_move_of_a_host_atom_angstrom": {"within 5 Å": 0.24, "beyond": 0.09}, "included_correction_for_periodic_images_eV": 0.0, "near_atoms_angstrom": {"Si228": [-0.36, -0.55, 1.29], "Si181": [-0.6, -0.75, -1.19], "O152": [0.78, -1.73, 1.47], "O235": [-1.92, 0.06, -1.68], "O194": [-2.0, -0.8, 1.4], "O112": [-0.03, 0.42, 2.6], "O159": [0.39, -0.82, -2.52], "O267": [-1.22, -2.27, -1.01], "O280": [1.62, 1.56, -1.67], "O145": [-0.69, 2.61, -0.8], "Si198": [0.95, 2.64, -0.71], "O210": [2.4, -1.63, -1.19], "O223": [1.74, 2.54, 0.71], "Zr250": [2.47, -0.1, -2.43], "Si185": [2.38, -2.07, 1.67], "O157": [-3.04, 1.92, 0.59], "Zr278": [-2.93, 1.84, -1.37]}}, "change of HSE06's formation energy in a cell of twice the area, eV": 0.0}], "to_add_to_HSE06's_formation_energies_eV": {"with O from amorphous SiO₂ that is in equilibrium with the element Si": -4.29}, "agreement_of_the_functionals": {"formation_energies_of_one_sign": "3 of 3"}, "run_times": ["r²SCAN relaxation in our DFT code, 16 runs (288 to 289 atoms): 106 to 2,863 s each on 16 vCPUs (AMD EPYC, Intel Xeon).", "search of the defect's forms with the learned potential PET-MAD, 2 runs (288 atoms): 215 to 370 s each on 16 vCPUs (AMD EPYC).", "r²SCAN single point with a search for lower states in our DFT code, 4 runs (288 to 289 atoms): 267 to 1,373 s each on 16 vCPUs (AMD EPYC, Intel Xeon).", "r²SCAN rough single points on the proposed forms in our DFT code, 3 runs (288 atoms): 99 to 271 s each on 16 vCPUs (AMD EPYC, Intel Xeon).", "relaxations with a learned potential, and not DFT, 5 runs (288 atoms): 4 to 14 s each on one shared H100.", "HSE06 relaxation in our DFT code (289 atoms): 528 s on 32 vCPUs (AMD EPYC).", "HSE06 single point with a search for lower states in our DFT code (289 atoms): 1,065 s on 32 vCPUs (AMD EPYC).", "HSE06 relaxation in our DFT code, 8 runs (288 to 578 atoms): 20 to 104 s each on one H100.", "HSE06 single point with a search for lower states in our DFT code, 3 runs (288 atoms): 54 to 60 s each on one H100.", "HISS single point with a search for lower states in our DFT code, 3 runs (288 atoms): 71 to 80 s each on one H100.", "HISS single point with a search for lower states in our DFT code (289 atoms): 1,199 s on 32 vCPUs (AMD EPYC).", "TASK single point with a search for lower states in our DFT code, 3 runs (288 atoms): 18 to 19 s each on one H100.", "TASK single point with a search for lower states in our DFT code (289 atoms): 371 s on 16 vCPUs (AMD EPYC)."]}